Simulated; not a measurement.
{"series": "The ions of MMe(CO)2, in the gas", "what_changes": "the central atom, M", "about": "These values are gathered from the members' own records, and the series may have further members that aren't given here. A pair of members is compared in the methods that have both. The methods disagree on it if two put it in opposite orders, each by more than any stated margin, and it's otherwise too close to tell if one is within that margin. Signs are counted likewise. A percentage is null where the mean size is within the margin. Agreement between methods doesn't show that they're right.", "quantities": [{"quantity": "the vertical ionisation energy, in eV", "methods_and_checks": ["Single points in PySCF, in a triple-zeta basis with diffuse functions (quadruple zeta for CCSD(T)), on ωB97X-D3(BJ) structures, with a shared spin–orbit shift and, unless the value is vertical, zero-point energy. A member may never have been made. The check that follows covers only the members that are marked as within it. On 24 measured vertical ionisation energies of transition metals' compounds (d⁰ and d¹⁰ halides and oxides, metallocenes and two carbonyls), ωB97M-V is off by a mean of 0.22 eV (2.3%), which passes the limit of 5% that was set beforehand, as do its trends."], "members": [{"member": "MoMe(CO)2", "ωB97M-V": 7.39, "PBE0-D3(BJ)": 7.48, "r²SCAN-D4": 7.5, "B2GP-PLYP-D3(BJ)": 7.62, "CCSD(T)": 7.54}, {"member": "MnMe(CO)2", "note": "In the reference determinant of B2GP-PLYP-D3(BJ), MnMe(CO)2 is a mixture of spins (⟨S²⟩ is 6.60, against 6.00 for a pure quintet), which makes B2GP-PLYP-D3(BJ) less sure.", "ωB97M-V": 6.96, "PBE0-D3(BJ)": 7.08, "r²SCAN-D4": 7.19, "B2GP-PLYP-D3(BJ)": 6.69, "CCSD(T)": 6.71}, {"member": "RuMe(CO)2", "ωB97M-V": 8.64, "PBE0-D3(BJ)": 8.72, "r²SCAN-D4": 8.8, "B2GP-PLYP-D3(BJ)": 8.88, "CCSD(T)": 8.74}, {"member": "CoMe(CO)2", "note": "In ωB97M-V, CoMe(CO)2⁺ at the neutral's structure is a mixture of spins (⟨S²⟩ is 1.45, against 0.75 for a pure doublet), and no energy is corrected for that.", "ωB97M-V": 8.17, "PBE0-D3(BJ)": 8.27, "r²SCAN-D4": 8.35, "B2GP-PLYP-D3(BJ)": 8.28, "CCSD(T)": 8.33}, {"member": "RhMe(CO)2", "ωB97M-V": 8.35, "PBE0-D3(BJ)": 8.4, "r²SCAN-D4": 8.48, "B2GP-PLYP-D3(BJ)": 8.64, "CCSD(T)": 8.51}, {"member": "IrMe(CO)2", "ωB97M-V": 8.61, "PBE0-D3(BJ)": 8.69, "r²SCAN-D4": 8.74, "B2GP-PLYP-D3(BJ)": 8.91, "CCSD(T)": 8.84}], "agreement": {"margin": 0.05, "all methods": {"on_each_member's_sign": {"agree": 6, "disagree": 0}, "on_each_pair's_order": {"agree": 14, "disagree": 1}}, "PBE0-D3(BJ) against ωB97M-V": {"on_each_member's_sign": {"agree": 6, "disagree": 0}, "on_each_pair's_order": {"agree": 14, "disagree": 0, "too_close_to_tell": 1}, "mean_difference": 0.0867, "mean_absolute_difference_as_percent_of_the_mean_size": 1.1, "mean_absolute_difference_in_changes_between_members_as_percent_of_their_mean_size": 3.4}, "r²SCAN-D4 against ωB97M-V": {"on_each_member's_sign": {"agree": 6, "disagree": 0}, "on_each_pair's_order": {"agree": 14, "disagree": 0, "too_close_to_tell": 1}, "mean_difference": 0.157, "mean_absolute_difference_as_percent_of_the_mean_size": 2.0, "mean_absolute_difference_in_changes_between_members_as_percent_of_their_mean_size": 6.4}, "B2GP-PLYP-D3(BJ) against ωB97M-V": {"on_each_member's_sign": {"agree": 6, "disagree": 0}, "on_each_pair's_order": {"agree": 14, "disagree": 0, "too_close_to_tell": 1}, "mean_difference": 0.15, "mean_absolute_difference_as_percent_of_the_mean_size": 3.0, "mean_absolute_difference_in_changes_between_members_as_percent_of_their_mean_size": 27.8}, "CCSD(T) against ωB97M-V": {"on_each_member's_sign": {"agree": 6, "disagree": 0}, "on_each_pair's_order": {"agree": 14, "disagree": 0, "too_close_to_tell": 1}, "mean_difference": 0.0917, "mean_absolute_difference_as_percent_of_the_mean_size": 2.2, "mean_absolute_difference_in_changes_between_members_as_percent_of_their_mean_size": 21.2}}}, {"quantity": "the adiabatic ionisation energy, in eV", "methods_and_checks": ["Single points in PySCF, in a triple-zeta basis with diffuse functions (quadruple zeta for CCSD(T)), on ωB97X-D3(BJ) structures, with a shared spin–orbit shift and, unless the value is vertical, zero-point energy. A member may never have been made. Each ion has the lowest form that any start reached. Other isomers weren't searched for, and may lie lower. The check that follows covers only the members that are marked as within it. On 23 measured adiabatic ionisation energies of transition metals' compounds (small oxides, carbonyls, Cp compounds and three monofluorides), ωB97M-V is off by a mean of 0.22 eV (2.9%), which passes the limit of 5% that was set beforehand, as do its trends."], "members": [{"member": "MoMe(CO)2", "ωB97M-V": 6.98, "PBE0-D3(BJ)": 7.2, "r²SCAN-D4": 7.29, "B2GP-PLYP-D3(BJ)": 7.34, "CCSD(T)": 7.25}, {"member": "MnMe(CO)2", "note": "In the reference determinant of B2GP-PLYP-D3(BJ), MnMe(CO)2 is a mixture of spins (⟨S²⟩ is 6.60, against 6.00 for a pure quintet), which makes B2GP-PLYP-D3(BJ) less sure.", "ωB97M-V": 6.39, "PBE0-D3(BJ)": 6.63, "r²SCAN-D4": 6.94, "B2GP-PLYP-D3(BJ)": 6.14, "CCSD(T)": 6.24}, {"member": "RuMe(CO)2", "ωB97M-V": 7.14, "PBE0-D3(BJ)": 7.2, "r²SCAN-D4": 7.21, "B2GP-PLYP-D3(BJ)": 7.16, "CCSD(T)": 7.12}, {"member": "CoMe(CO)2", "note": "The quartet of CoMe(CO)2⁺ lies too close to its doublet to be sure of its spin. In the reference determinant of CCSD(T), CoMe(CO)2⁺ is a mixture of spins (⟨S²⟩ is 1.10, against 0.75 for a pure doublet), which makes CCSD(T) and B2GP-PLYP-D3(BJ) less sure.", "ωB97M-V": 7.52, "PBE0-D3(BJ)": 7.66, "r²SCAN-D4": 7.71, "B2GP-PLYP-D3(BJ)": 7.68, "CCSD(T)": 7.51}, {"member": "RhMe(CO)2", "ωB97M-V": 7.69, "PBE0-D3(BJ)": 7.88, "r²SCAN-D4": 8.08, "B2GP-PLYP-D3(BJ)": 8.05, "CCSD(T)": 7.87}, {"member": "IrMe(CO)2", "ωB97M-V": 7.89, "PBE0-D3(BJ)": 8.12, "r²SCAN-D4": 8.27, "B2GP-PLYP-D3(BJ)": 8.23, "CCSD(T)": 8.1}], "agreement": {"margin": 0.05, "all methods": {"on_each_member's_sign": {"agree": 6, "disagree": 0}, "on_each_pair's_order": {"agree": 14, "disagree": 1}}, "PBE0-D3(BJ) against ωB97M-V": {"on_each_member's_sign": {"agree": 6, "disagree": 0}, "on_each_pair's_order": {"agree": 14, "disagree": 0, "too_close_to_tell": 1}, "mean_difference": 0.18, "mean_absolute_difference_as_percent_of_the_mean_size": 2.5, "mean_absolute_difference_in_changes_between_members_as_percent_of_their_mean_size": 12.0}, "r²SCAN-D4 against ωB97M-V": {"on_each_member's_sign": {"agree": 6, "disagree": 0}, "on_each_pair's_order": {"agree": 14, "disagree": 1}, "mean_difference": 0.315, "mean_absolute_difference_as_percent_of_the_mean_size": 4.3, "mean_absolute_difference_in_changes_between_members_as_percent_of_their_mean_size": 30.7}, "B2GP-PLYP-D3(BJ) against ωB97M-V": {"on_each_member's_sign": {"agree": 6, "disagree": 0}, "on_each_pair's_order": {"agree": 14, "disagree": 1}, "mean_difference": 0.165, "mean_absolute_difference_as_percent_of_the_mean_size": 3.4, "mean_absolute_difference_in_changes_between_members_as_percent_of_their_mean_size": 42.5}, "CCSD(T) against ωB97M-V": {"on_each_member's_sign": {"agree": 6, "disagree": 0}, "on_each_pair's_order": {"agree": 14, "disagree": 1}, "mean_difference": 0.08, "mean_absolute_difference_as_percent_of_the_mean_size": 1.9, "mean_absolute_difference_in_changes_between_members_as_percent_of_their_mean_size": 29.8}}}, {"quantity": "the adiabatic electron affinity, in eV", "methods_and_checks": ["Single points in PySCF, in a triple-zeta basis with diffuse functions (quadruple zeta for CCSD(T)), on ωB97X-D3(BJ) structures, with a shared spin–orbit shift and, unless the value is vertical, zero-point energy. A member may never have been made. Each ion has the lowest form that any start reached. Other isomers weren't searched for, and may lie lower. The check that follows covers only the members that are marked as within it. On 36 measured adiabatic electron affinities of transition metals' compounds (mostly oxides and carbonyls, with only two halides), ωB97M-V is off by a mean of 0.20 eV (9.8%), which passes the limit of 12% that was set beforehand, as do its trends."], "members": [{"member": "MoMe(CO)2", "note": "The methods disagree on the spin of MoMe(CO)2⁻: the singlet is lower in r²SCAN-D4 and B2GP-PLYP-D3(BJ), by up to 0.19 eV. The relaxed MoMe(CO)2⁻ is taken as the triplet in every method.", "ωB97M-V": 1.53, "PBE0-D3(BJ)": 1.57, "r²SCAN-D4": 1.55, "B2GP-PLYP-D3(BJ)": 1.62, "CCSD(T)": 1.71}, {"member": "MnMe(CO)2", "note": "In the reference determinant of B2GP-PLYP-D3(BJ), MnMe(CO)2 is a mixture of spins (⟨S²⟩ is 6.60, against 6.00 for a pure quintet), which makes B2GP-PLYP-D3(BJ) less sure. In ωB97M-V, MnMe(CO)2⁻ is a mixture of spins (⟨S²⟩ is 4.56, against 3.75 for a pure quartet), and no energy is corrected for that.", "ωB97M-V": 1.2, "PBE0-D3(BJ)": 1.37, "r²SCAN-D4": 1.64, "B2GP-PLYP-D3(BJ)": 1.16, "CCSD(T)": 1.35}, {"member": "RuMe(CO)2", "note": "ωB97M-V is 0.46 eV from CCSD(T) for this value, so the main value is unsure.", "ωB97M-V": 1.76, "PBE0-D3(BJ)": 1.87, "r²SCAN-D4": 1.98, "B2GP-PLYP-D3(BJ)": 2.41, "CCSD(T)": 2.22}, {"member": "CoMe(CO)2", "note": "ωB97M-V is 0.49 eV from CCSD(T) for this value, so the main value is unsure. In ωB97M-V, CoMe(CO)2⁻ is a mixture of spins (⟨S²⟩ is 1.13, against 0.75 for a pure doublet), and no energy is corrected for that.", "ωB97M-V": 1.09, "PBE0-D3(BJ)": 1.29, "r²SCAN-D4": 1.7, "B2GP-PLYP-D3(BJ)": 1.0, "CCSD(T)": 1.58}, {"member": "RhMe(CO)2", "ωB97M-V": 1.22, "PBE0-D3(BJ)": 1.36, "r²SCAN-D4": 1.49, "B2GP-PLYP-D3(BJ)": 1.52, "CCSD(T)": 1.43}, {"member": "IrMe(CO)2", "ωB97M-V": 1.57, "PBE0-D3(BJ)": 1.67, "r²SCAN-D4": 1.78, "B2GP-PLYP-D3(BJ)": 1.77, "CCSD(T)": 1.72}], "agreement": {"margin": 0.05, "all methods": {"on_each_member's_sign": {"agree": 6, "disagree": 0}, "on_each_pair's_order": {"agree": 9, "disagree": 5, "too_close_to_tell": 1}}, "PBE0-D3(BJ) against ωB97M-V": {"on_each_member's_sign": {"agree": 6, "disagree": 0}, "on_each_pair's_order": {"agree": 13, "disagree": 0, "too_close_to_tell": 2}, "mean_difference": 0.127, "mean_absolute_difference_as_percent_of_the_mean_size": 9.1, "mean_absolute_difference_in_changes_between_members_as_percent_of_their_mean_size": 21.8}, "r²SCAN-D4 against ωB97M-V": {"on_each_member's_sign": {"agree": 6, "disagree": 0}, "on_each_pair's_order": {"agree": 9, "disagree": 4, "too_close_to_tell": 2}, "mean_difference": 0.295, "mean_absolute_difference_as_percent_of_the_mean_size": 21.1, "mean_absolute_difference_in_changes_between_members_as_percent_of_their_mean_size": 77.4}, "B2GP-PLYP-D3(BJ) against ωB97M-V": {"on_each_member's_sign": {"agree": 6, "disagree": 0}, "on_each_pair's_order": {"agree": 13, "disagree": 0, "too_close_to_tell": 2}, "mean_difference": 0.185, "mean_absolute_difference_as_percent_of_the_mean_size": 16.4, "mean_absolute_difference_in_changes_between_members_as_percent_of_their_mean_size": 101.3}, "CCSD(T) against ωB97M-V": {"on_each_member's_sign": {"agree": 6, "disagree": 0}, "on_each_pair's_order": {"agree": 11, "disagree": 2, "too_close_to_tell": 2}, "mean_difference": 0.273, "mean_absolute_difference_as_percent_of_the_mean_size": 19.6, "mean_absolute_difference_in_changes_between_members_as_percent_of_their_mean_size": 55.8}}}, {"quantity": "the peak of the total cross section for ionisation by electrons, in Å²", "methods_and_checks": ["The binary-encounter-Bethe (BEB) model, on PySCF's Hartree–Fock orbitals with its threshold moved to DFT's ionisation energy, or on G₀W₀'s levels from ωB97X-D3(BJ). Both have core potentials beyond Ne. On 1 measured peak cross section of a transition metal's compound, BEB on Hartree–Fock's levels is off by 0.30 Å² (2.0%), but that is too few to judge."], "members": [{"member": "MoMe(CO)2", "BEB on Hartree–Fock's levels": 14.4, "BEB on G₀W₀'s levels": 16.6}, {"member": "MnMe(CO)2", "note": "In the reference determinant of B2GP-PLYP-D3(BJ), MnMe(CO)2 is a mixture of spins (⟨S²⟩ is 6.60, against 6.00 for a pure quintet), which makes B2GP-PLYP-D3(BJ) less sure.", "BEB on Hartree–Fock's levels": 11.4, "BEB on G₀W₀'s levels": 13.8}, {"member": "RuMe(CO)2", "BEB on Hartree–Fock's levels": 13.5, "BEB on G₀W₀'s levels": 16.0}, {"member": "CoMe(CO)2", "BEB on Hartree–Fock's levels": 10.9, "BEB on G₀W₀'s levels": 13.4}, {"member": "RhMe(CO)2", "BEB on Hartree–Fock's levels": 13.7, "BEB on G₀W₀'s levels": 16.1}, {"member": "IrMe(CO)2", "BEB on Hartree–Fock's levels": 14.0, "BEB on G₀W₀'s levels": 16.3}], "agreement": {"BEB on G₀W₀'s levels against BEB on Hartree–Fock's levels": {"on_each_member's_sign": {"agree": 6, "disagree": 0}, "on_each_pair's_order": {"agree": 15, "disagree": 0}, "mean_difference": 2.38, "mean_absolute_difference_as_percent_of_the_mean_size": 18.4, "mean_absolute_difference_in_changes_between_members_as_percent_of_their_mean_size": 8.2}}}, {"quantity": "the mean static electronic polarisability, in Å³", "methods_and_checks": ["ωB97M-V without its VV10 term, in PySCF, with all electrons in x2c-TZVPPall and diffuse functions. The polarisability is the electronic part alone, from the dipole in small static fields. The check that follows covers only the members that are marked as within it. On 16 measured polarisabilities (of hydrides, halides, three metallocenes and OsO4), ωB97M-V is off by a mean of 0.31 Å³ (3.6%), which passes the limit of 6% that was set beforehand, as do its trends."], "members": [{"member": "MoMe(CO)2", "ωB97M-V": 13.6}, {"member": "MnMe(CO)2", "note": "In the reference determinant of B2GP-PLYP-D3(BJ), MnMe(CO)2 is a mixture of spins (⟨S²⟩ is 6.60, against 6.00 for a pure quintet), which makes B2GP-PLYP-D3(BJ) less sure.", "ωB97M-V": 13.5}, {"member": "RuMe(CO)2", "ωB97M-V": 12.2}, {"member": "CoMe(CO)2", "ωB97M-V": 11.2}, {"member": "RhMe(CO)2", "ωB97M-V": 11.9}, {"member": "IrMe(CO)2", "ωB97M-V": 12.3}]}]}